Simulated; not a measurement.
{"defect": "a vacancy of O", "place": "10.3 Å from the electrode's outer plane at interface 2, in the amorphous SiO₂", "stack": "amorphous SiO₂ between Ru(0001) electrodes with 1.1 more O per nm²", "series": ["A vacancy of O, in a stack of amorphous SiO₂ between Ru(0001) electrodes with 1.1 more O per nm², by its depth", "A vacancy of O in the middle of the oxide, for amorphous SiO₂ between electrodes, by the electrode"], "model": "The clean cell has 185 atoms and an area of 95 Å², with sides of 9.8 and 9.8 Å. It repeats the electrode and the oxide with no vacuum, so it's a shorted capacitor with two interfaces, whose outer planes of metal are 21.1 Å apart. The electrode is 5 atomic planes of hcp Ru(0001). It has r²SCAN's lattice. The oxide has 1 O atom beyond its formula for each interface. The learned potential PET-MAD melted the oxide and cooled it over 19 ps to its bulk's density, with springs that kept the electrode whole, the silica fully bonded and the layers from mixing. r²SCAN took the lowest of 2 such stacks, tried 14 local disturbances on it (none of the last round lowered it by over 0.06 eV), and relaxed its atoms and period. A later switch of two bonds lowered it by 0.7 eV, and is included. It is one model, and a real interface has many structures. A barrier comes from a straight line through the oxide's inner potentials, extended towards the metal, though in a glass they can bend. ", "method": "Plane-wave PAW DFT, with waves that fade out about a cutoff of 510 eV and end at 561, a shifted 2×2×1 k-mesh and 0.2 eV of Gaussian smearing, extrapolated to none. The meta-GGA r²SCAN and the screened hybrid HSE06 each relaxed all the atoms, and the meta-GGA LAK is a single point on r²SCAN's structures. Each functional's last run had a search for lower electronic states, and a free spin unless a note says otherwise. A hybrid gives the oxide the widest gap of these, and is the least suited to the metal. The learned potential PET-MAD relaxed 15 starts at this site. r²SCAN relaxed 4 of the resulting forms and the unrelaxed site, and then the lowest with its ions moved as for a higher and a lower charge. HSE06 began from r²SCAN's lowest, from any near rival of another charge, from the unrelaxed site, and with those moves if a level lay near the Fermi level. Before r²SCAN's lowest form was chosen, another learned potential relaxed 64 distortions of the best so far, which gave no new form to try. The lattice is the clean stack's. Every formation energy includes r²SCAN's step to a 4×4×1 mesh, which is +0.00 eV. The oxide's band edges are its bulk's in the same functional, lined up by the potential at its inner atoms. A glass's lie in the tails of its bands. The cell is neutral, so any charge on the defect comes from the electrodes, whose Fermi level sets it. Every value is for this cell's 10.5 × 10¹³ defects per cm², with no correction to a lone defect. Inside the oxide that density favours smaller charges, lowers a positive defect's levels and raises a negative one's. No value has vibrations or temperature.", "known_errors": "Against 10 measured barriers for electrons, in stacks with stoichiometric interfaces, HSE06 was 1.34 eV off on average (42% of their size), mostly too low. That failed our check, as it did no better between like cases than predicting no change. Against 8 measured barriers for electrons, in stacks with oxidised interfaces, HSE06 was 0.80 eV off on average (25% of their size), mostly too low. That failed our check, as it did no better between like cases than predicting no change. A defect's shift of the barrier had the measured sign in 9 of 9 cases in HSE06, as a median over sites, though 7 of those medians were under 0.1 eV. No formation energy or size of a shift was checked. Where this model's barriers differ from a real gate's, a defect inside the oxide can take another charge there, and its energy differs by about its charge times that. In r²SCAN, doubling the cell's area (at one k-point) lowered the formation energies of charged defects inside the oxide by 0.07 to 0.21 eV in HfO₂ (four cases, averaging 3.5% of their mean size) and by 0.4 to 0.5 eV in SiO₂ (three, 23%). It moved two in amorphous Al₂O₃ by −0.1 and +0.7 eV, the second of which had rebuilt the small cell's glass, and two at an interface by up to 0.06 eV. A harder search, from other random starts, agreed within 0.02 eV in 22 of 23 sampled cases, and lowered one O vacancy in a glass by 1.4 eV (23%). Both used only PET-MAD. Further starts from another learned potential lowered 5 of 50 cases by over 0.1 eV, by a median of 0.4 eV (19%) and up to 4.8, and the method says whether this case had those. No search annealed, so a lower form can still be missed, above all in a glass.", "notes": ["With a free spin HSE06 makes a false magnet of this electrode (0.32 μB on its average atom), so its values here have no spin."], "conventions": "A formation energy exchanges atoms with O₂ molecules. Edges and peaks count from the Fermi level, and the near atoms' places from the defect, with z rising through the oxide from interface 1 to 2. The barrier runs from the Fermi level to the oxide's conduction edge, and HSE06's is for its own relaxed stack. The bands' shift fades towards a far electrode because the two are shorted. A peak is one in the density of Kohn–Sham states on the oxide's atoms near the defect, between −5 and +2.8 eV, and isn't a charge transition level. An orbital of both spins that lay wholly on those atoms would count as two states. The defect's charge state counts from the clean site, and is inferred from the count of electrons, the spin and the electrode's gain of Bader electrons, where those agree. Other charge states are given if they were found within 0.7 eV in r²SCAN, or 0.35 in HSE06. The electrode's gain is a tenth to four fifths of the charge, since the oxide's polarisation offsets part of it, and its outer layer can take part. The energy of moving this site's O atom elsewhere is the vacancy's formation energy plus that of the O in its new place, in a separate cell with r²SCAN's structure, so the two don't interact. A negative scavenging energy means that the electrode's interior would take it. An O that is added at the interface often takes another's site and pushes that one along it or into the oxide, so its energy depends on this model's structure.", "the_site_in_the_clean_stack_in_r²SCAN": [{"atom": "O147", "bonds_angstrom": ["Si 1.62", "Si 1.64"], "bader_charge": -1.67}], "formation_energy_eV": {"HSE06": 5.63, "LAK": 5.67, "r²SCAN": 5.77}, "inferred_charge_state": {"HSE06": "0", "LAK": "0", "r²SCAN": "0"}, "scavenging_energies_eV": {"between the electrode's inner atoms": {"HSE06": 6.79, "LAK": 6.53, "r²SCAN": 6.71}}, "moving_its_O_to_the_nearer_interface_eV": {"HSE06": 2.77, "LAK": 2.8, "r²SCAN": 2.75}, "electron_barrier_of_the_clean_interface_eV": {"HSE06": 3.24, "LAK": 2.71, "r²SCAN": 2.99}, "agreement_of_the_functionals": {"formation_energy": "the same sign in all, with a spread of 0.14 eV, or 2% of its mean size"}, "relaxed_structure": {"HSE06": {"bonds_angstrom": {"Si117": {"O170": 1.64, "O143": 1.65, "O132": 1.68, "Si79": 2.4}, "Si79": {"O156": 1.62, "O176": 1.62, "O131": 1.64, "Si117": 2.4}}, "distances_across_the_vacancy_angstrom": {"Si117–Si79": {"now": 2.4, "clean": 2.89}}, "new_bonds_between_host_atoms_angstrom": {"Si79–Si117": 2.4}, "largest_move_of_a_host_atom_angstrom": {"within 5 Å": 0.35, "beyond": 0.29}, "near_atoms_angstrom": {"Si117": [0.15, 0.9, -1.0], "Si79": [1.35, -0.38, 0.64], "O170": [-0.3, 2.32, -0.3], "O156": [0.91, -1.0, 2.07], "O176": [1.88, -1.68, -0.17], "O143": [1.5, 0.71, -1.93], "O132": [-0.94, 0.84, -2.27], "O131": [2.51, 0.75, 0.88], "Si130": [-1.8, 2.84, 0.11], "O161": [-1.9, 2.31, 1.64], "O87": [-3.28, -0.28, -1.23], "O177": [-2.89, 2.25, -0.91], "O126": [-0.15, 1.5, 3.5], "O135": [-0.89, -3.58, 1.1], "Si101": [1.67, 0.32, -3.51], "Si116": [-0.52, 1.89, -3.45], "O98": [-3.02, -2.67, 0.01]}}, "r²SCAN": {"bonds_angstrom": {"Si117": {"O170": 1.65, "O143": 1.66, "O132": 1.68, "Si79": 2.4}, "Si79": {"O156": 1.62, "O176": 1.62, "O131": 1.64, "Si117": 2.4}}, "distances_across_the_vacancy_angstrom": {"Si117–Si79": {"now": 2.4, "clean": 2.88}}, "new_bonds_between_host_atoms_angstrom": {"Si79–Si117": 2.4}, "largest_move_of_a_host_atom_angstrom": {"within 5 Å": 0.34, "beyond": 0.28}}}, "electrons": {"HSE06": {"oxide_edges_nearest_the_defect_in_the_clean_stack_eV": {"valence": -4.19, "conduction": 3.28}, "those_edges_as_the_layer_of_defects_shifts_them_eV": {"valence": -4.2, "conduction": 3.27}, "peaks_that_it_adds_in_that_gap": [{"eV": -3.28, "state": "filled", "states_on_the_near_atoms": 1.8, "mostly_on": ["Si117", "Si79", "O170", "O143"]}], "bader_electrons_gained_by_the_electrode": 0.0, "bader_charges": {"Si117": 2.44, "Si79": 2.61}, "their_changes_from_the_clean_stack": {"Si117": -0.89, "Si79": -0.74}, "shift_of_the_oxide's_bands_eV_by_distance_from_that_interface": {"4 Å": 0.0, "7 Å": 0.01, "10 Å": -0.01, "14 Å": 0.03, "16 Å": 0.03}}, "LAK": {"oxide_edges_nearest_the_defect_in_the_clean_stack_eV": {"valence": -3.48, "conduction": 2.74}, "those_edges_as_the_layer_of_defects_shifts_them_eV": {"valence": -3.48, "conduction": 2.73}, "peaks_that_it_adds_in_that_gap": [{"eV": -2.85, "state": "filled", "states_on_the_near_atoms": 1.7, "mostly_on": ["Si117", "Si79", "O170", "O143"]}], "bader_electrons_gained_by_the_electrode": 0.0, "bader_charges": {"Si117": 2.45, "Si79": 2.64}, "their_changes_from_the_clean_stack": {"Si117": -0.92, "Si79": -0.76}, "spin_on_the_near_atoms_muB": 0.0, "shift_of_the_oxide's_bands_eV_by_distance_from_that_interface": {"4 Å": 0.0, "7 Å": 0.01, "10 Å": 0.0, "14 Å": 0.04, "16 Å": 0.03}}, "r²SCAN": {"oxide_edges_nearest_the_defect_in_the_clean_stack_eV": {"valence": -3.34, "conduction": 3.03}, "those_edges_as_the_layer_of_defects_shifts_them_eV": {"valence": -3.34, "conduction": 3.02}, "peaks_that_it_adds_in_that_gap": [{"eV": -2.67, "state": "filled", "states_on_the_near_atoms": 1.7, "mostly_on": ["Si117", "Si79", "O170", "O143"]}], "bader_electrons_gained_by_the_electrode": 0.0, "bader_charges": {"Si117": 2.44, "Si79": 2.62}, "their_changes_from_the_clean_stack": {"Si117": -0.9, "Si79": -0.75}, "spin_on_the_near_atoms_muB": 0.0, "shift_of_the_oxide's_bands_eV_by_distance_from_that_interface": {"4 Å": 0.0, "7 Å": 0.01, "10 Å": 0.0, "14 Å": 0.04, "16 Å": 0.03}}}, "run_times": ["search of the defect's forms with the learned potential PET-MAD, 3 runs (184 to 186 atoms): 152 to 245 s each on 16 vCPUs (AMD EPYC).", "relaxation with r²SCAN, 25 runs (184 to 186 atoms): 111 to 488 s each on 16 vCPUs (AMD EPYC, Intel Xeon).", "single point with r²SCAN, 8 runs (184 to 186 atoms): 195 to 1,027 s each on 16 vCPUs (AMD EPYC).", "relaxations with a learned potential, and not DFT, 3 runs (184 to 186 atoms): 6 to 10 s each on one shared H100.", "single point with HSE06, 3 runs (185 to 186 atoms): 45 to 1,002 s each on one H200.", "single point with HSE06, 3 runs (184 to 186 atoms): 45 to 51 s each on one H100.", "relaxation with HSE06, 2 runs (184 to 185 atoms): 17 to 31 s each on one H100.", "relaxation with HSE06, 2 runs (184 to 185 atoms): 20 to 24 s each on one H200.", "single point with LAK, 4 runs (184 to 186 atoms): 747 to 2,244 s each on 16 vCPUs (AMD EPYC, Intel Xeon).", "survey of an interstitial's places with the learned potential PET-MAD, 2 runs (186 atoms): 44 to 58 s each on 16 vCPUs (Intel Xeon).", "single point with PBEsol, 3 runs (185 to 186 atoms): 274 to 635 s each on 16 vCPUs (AMD EPYC)."]}